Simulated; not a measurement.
{"formula": "C12H24Ca2N6NiO24", "space_group": "P-1", "property": "band gap", "method": {"name": "HSE06, without phonons or spin–orbit coupling", "program": "dft", "known_error": "In our tests on 44 magnetic insulators of 3d metals, HSE06 missed the measured gap, mostly an edge of absorption, by 0.7 eV on average, and was usually too wide."}, "notes": ["Excitations within a partly filled d shell can absorb light far below this gap.", "Coordinates of k are in the reciprocal axes of the conventional cell.", "The remaining notes are on the crystal's structure and ground state.", "r²SCAN+U+rVV10 can choose the wrong magnetic order, or give one to a crystal that really has none."], "caution": "The crystal's structure or ground state is in some doubt; see the notes after the results.", "structure": {"cell": {"a": 6.5, "b": 7.725, "c": 13.454, "alpha": 79.62, "beta": 84.42, "gamma": 77.01}, "sites": [["Ca", "2i", 0.1435, 0.3392, 0.4061], ["Ni", "1a", 0, 0, 0], ["C", "2i", 0.0338, 0.9418, 0.2112], ["C", "2i", 0.1534, 0.1328, 0.8045], ["C", "2i", 0.2188, 0.2439, 0.617], ["C", "2i", 0.2652, 0.2221, 0.7264], ["C", "2i", 0.3593, 0.1906, 0.9192], ["C", "2i", 0.4661, 0.2847, 0.8404], ["O", "2i", -0.0034, 0.4717, 0.11], ["O", "2i", 0.0569, 0.665, 0.7363], ["O", "2i", 0.09, 0.9186, 0.3002], ["O", "2i", 0.1038, 0.3904, 0.5797], ["O", "2i", 0.1207, 0.019, 0.1336], ["O", "2i", 0.1504, 0.8069, 0.5147], ["O", "2i", 0.1757, 0.5007, 0.2323], ["O", "2i", 0.2048, 0.751, 1.0039], ["O", "2i", 0.3063, 0.1231, 0.5658], ["O", "2i", 0.3627, 0.1025, 0.3318], ["O", "2i", 0.3938, 0.7224, 0.8244], ["O", "2i", 0.4562, 0.44, 0.4047], ["N", "2i", 0.0391, 0.4369, 0.1997], ["N", "2i", 0.2032, 0.1184, 0.9003], ["N", "2i", 0.418, 0.3008, 0.7448], ["H", "2i", 0.142, 0.8361, 0.4415], ["H", "2i", 0.1382, 0.6485, 0.0259], ["H", "2i", 0.1893, 0.9088, 0.5355], ["H", "2i", 0.2774, 0.737, 0.9367], ["H", "2i", 0.2753, 0.0257, 0.311], ["H", "2i", 0.2841, 0.703, 0.7857], ["H", "2i", 0.3949, 0.1782, 0.9975], ["H", "2i", 0.4116, 0.6503, 0.1452], ["H", "2i", 0.4765, 0.023, 0.3714], ["H", "2i", 0.4185, 0.616, 0.5583], ["H", "2i", 0.4972, 0.5329, 0.3504], ["H", "2i", 0.4898, 0.7795, 0.7761]], "relaxed_in": "r²SCAN+U+rVV10 (U = 2.4 eV on Ni)", "starting_structure": "a measured one from the Crystallography Open Database"}, "values": {"band_gap_eV": 3.84, "gap_type": "direct", "valence_top_at": "zone-boundary point k = (0, 0.5, 0)", "conduction_bottom_at": "zone-boundary point k = (0, 0.5, 0)", "least_direct_gap_eV": 3.84, "sizes_of_the_largest_moments_within_atomic_spheres_μB": {"Ni": 1.71}}, "ground_state": {"method": "r²SCAN+U+rVV10", "program": "dft", "energy_above_hull_meV_per_atom": 239, "band_gap_eV": 2.64, "magnetic_order": "ferromagnetic", "kind_of_order_is_decided_in_this_method": false}, "notes_on_the_results": {"notes": ["Both edges belong to the majority spin.", "The conduction bands are as low at the zone-boundary point k = (0, 0.5, 0.5), to within 0.01 eV.", "The remaining notes are on the crystal's structure and ground state.", "Its volume ends 6% smaller than in the measured structure from which it began. The calculation leaves out thermal and zero-point expansion.", "The magnetic order is undecided, since the lowest states are too close to rank with confidence."]}, "run_times": {"this_property": ["HSE06 single point with band energies (69 atoms, 18 k-points, bands at 8 k-points, spin-polarised): 2.5 min on 32 vCPUs (Intel Xeon)."]}}